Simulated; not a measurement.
{"formula": "IrGe4", "space_group": "Ccce", "property": "orbital make-up of the electronic states", "method": {"name": "r²SCAN, with Löwdin's projections of the states", "program": "our DFT code", "known_error": "In our tests on 61 crystals, our DFT code and VASP agreed within 0.05 eV on a centre and 1 point on a share nine times in ten, but another choice of orbitals often changes a share by 10 to 60% of itself, and typically moves a centre by 0.1 eV, or by 0.3 for an early metal's d and 0.7 for a metal's p."}, "notes": ["Our DFT code projects the states on free atoms' orbitals, made orthogonal by Löwdin's method, and our own script averages over energy, so counts and shares are approximate.", "A shell's centre is the mean energy of the middle 80% of its filled states, over all its element's atoms, and its marks are the means around their 10% and 90% points. Its count includes its share of the bonds, so a formally empty shell has one too.", "Energies are from the Fermi level, and states are counted down to −12 eV, or −17 for Ge 4s and Ge 4p. A shell may have gaps between its marks, so its centre is a mean and needn't be a level. Weight in a distant band can pull a mark far out, and the centre too.", "Densities of states are of both spins, and are converged to about 5%, except beside narrow peaks and in dips. Those at the Fermi level are averaged over about 0.1 eV, so beside a steep edge they take in its tail.", "The rest of the states lies in shells that aren't named, such as most elements' outer s, or in no orbital, as between the atoms. Most metals' empty p shells aren't projected on, so their neighbours' counts and shares take in part of that weight.", "These states are calculated without spin–orbit coupling, which would split Ir 5d."], "caution": "The crystal's structure or ground state is in some doubt; see the notes after the results.", "structure": {"origin_choice": 2, "cell": {"a": 6.006, "b": 9.626, "c": 5.993}, "sites": [["Ir", "4a", 0, 0.25, 0.25], ["Ge", "16i", 0.1592, 0.1253, 0.5968]], "relaxed_in": "r²SCAN", "starting_structure": "a guess, made by putting other elements into a known structure and scaling its cell"}, "values": {"filled_shells": {"Ir 5d": {"electrons_per_atom": 8.0, "centre_eV": -3.27, "lower_mark_eV": -6.3, "upper_mark_eV": -1.3}, "Ge 4s": {"electrons_per_atom": 1.5, "centre_eV": -8.17, "lower_mark_eV": -11.8, "upper_mark_eV": -2.7}, "Ge 4p": {"electrons_per_atom": 2.5, "centre_eV": -3.82, "lower_mark_eV": -9.7, "upper_mark_eV": -0.7}}, "states_at_the_fermi_level_per_eV_per_atom": 0.22, "mean_states_per_eV_per_atom_in_ranges_from_the_fermi_level": {"−1.5 to 0 eV": 0.49, "−0.3 to 0 eV": 0.32, "0 to 0.3 eV": 0.23, "0 to 1.5 eV": 0.22}, "shares_at_the_fermi_level_percent": {"Ge 4p": 68, "Ir 5d": 15, "Ge 4s": 12, "the rest": 4}, "states_at_the_fermi_level_per_eV_per_atom_of_its_element": {"Ir 5d": 0.17, "Ge 4s": 0.034, "Ge 4p": 0.19}}, "ground_state": {"method": "r²SCAN", "program": "our DFT code", "energy_above_hull_meV_per_atom": 139, "magnetic_order": "none"}, "notes_on_the_results": {"notes": ["Within 1.5 eV of the Fermi level the density of states, per eV and atom and averaged over about 0.1 eV, is highest (0.58) at −0.95 eV. Within 1.5 eV of the Fermi level it is lowest (0.13) at +0.70 eV.", "The remaining notes are on the crystal's structure and ground state.", "Another structure of this formula, one from the Materials Project in space group P3_121, lies 101 meV per atom below the crystal."]}, "run_times": {"this_property": ["Our DFT code, r²SCAN single point with density of states (10 atoms, 294 k-points, 1,859-point k-mesh for the density of states): 25 s on 16 vCPUs (AMD EPYC)."]}}